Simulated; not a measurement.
{"formula": "Rb2KPuO5", "space_group": "Immm", "property": "band gap", "method": {"name": "HSE06, without phonons or spin–orbit coupling", "program": "dft", "known_error": "We have no test on such magnets, and in our tests on four magnetic dioxides of actinides HSE06 missed the measured gap by 0.3 eV on average."}, "notes": ["Whether the gap is direct is judged in the zone of the magnetic cell, which is twice as large as the crystal's primitive cell and folds its bands.", "Spin–orbit coupling, which is left out, splits a partly filled f shell, and may change this gap markedly.", "The remaining notes are on the crystal's structure and ground state.", "A partly filled 5f shell has several states in r²SCAN, and a calculation can end in one that is up to 0.1 eV per atom above the lowest, with another gap and another ranking of the magnetic orders.", "r²SCAN puts the filled 5f levels of plutonium too high and the empty ones too low, so the real gap may be much wider than r²SCAN's, as it was by 1.5 to 2 eV in our tests of three dioxides.", "r²SCAN can choose the wrong magnetic order, or give one to a crystal that really has none."], "caution": "The crystal's structure or ground state is in some doubt; see the notes after the results.", "structure": {"cell": {"a": 4.304, "b": 6.187, "c": 12.968}, "sites": [["Rb", "4i", 0, 0, 0.2767], ["K", "2b", 0, 0.5, 0.5], ["Pu", "2d", 0.5, 0, 0.5], ["O", "2c", 0.5, 0.5, 0], ["O", "8l", 0, 0.2805, 0.1061]], "relaxed_in": "r²SCAN", "starting_structure": "a calculated one from the Alexandria database"}, "values": {"band_gap_eV": 3.21, "gap_type": "indirect, but nearly direct", "least_direct_gap_eV": 3.22, "band_gap_with_spin_orbit_eV": null}, "ground_state": {"method": "r²SCAN", "program": "dft", "energy_above_hull_meV_per_atom": 0, "band_gap_eV": 1.9, "band_gap_with_spin_orbit_eV": 1.38, "magnetic_order": "antiferromagnetic"}, "notes_on_the_results": {"notes": ["HSE06 with spin–orbit coupling isn't set up here for magnets. The change that the coupling makes in r²SCAN would leave a gap of 2.69 eV, but what it does to this partly filled shell there needn't hold in HSE06.", "The remaining notes are on the crystal's structure and ground state.", "The ground state's moments on plutonium are the spins alone, without the orbital moments that spin–orbit coupling brings. The real moments on plutonium, and their order, may be quite different, or they may vanish."]}, "run_times": {"this_property": ["HSE06 single point with band energies, 2 runs (18 atoms, 3×3×3 k-mesh, bands at 5 k-points, spin-polarised): 3.2 to 4.0 min each on 16 vCPUs (AMD EPYC).", "PBEsol+U single point, 2 runs (18 atoms, 8 k-points, spin-polarised): 9 s each on 4 vCPUs (AMD EPYC).", "PBEsol+U search for the lowest filling of the orbitals (18 atoms, 8 k-points, spin-polarised, light settings): 8 s on 4 vCPUs (AMD EPYC).", "Together these used 1.9 vCPU-hours."]}}